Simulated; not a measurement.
{"formula": "BaB2Se6", "space_group": "Cmce", "property": "doping limits", "method": {"name": "r²SCAN supercells of the charged native defects, at one k-point, corrected for their size, and set against HSE06's band edges", "program": "VASP 6.6.1, with our DFT code for the band edges and the permittivity, and pydefect 0.10.1 for the correction", "known_error": "Where two crystals' limits differed by 0.75 eV or more, the one with the lower value had reached the higher measured carrier density in 26 of 26 p-type pairs, mostly against three oxides, and 36 of 47 n-type ones, and in wide gaps the limits can be too hopeful by 0.7 eV or more."}, "notes": ["A limit is the Fermi level at which the first of these native defects costs nothing, and says nothing of whether a dopant dissolves or is shallow.", "The remaining notes are on the crystal's structure and ground state.", "The gap in r²SCAN is typically 20 to 30% too narrow, by our tests."], "values": {"host_band_gap_eV": 2.71, "p_type_limit_above_valence_band_eV": null, "n_type_limit_below_conduction_band_eV": null, "growth_for_these_limits": "the best for each doping"}, "structure": {"cell": {"a": 11.398, "b": 7.715, "c": 10.515}, "sites": [["Ba", "4a", 0, 0, 0], ["B", "8d", 0.3867, 0, 0], ["Se", "8f", 0, 0.0993, 0.3634], ["Se", "16g", 0.208, 0.1853, 0.5921]], "relaxed_in": "r²SCAN", "starting_structure": "a measured one from the Crystallography Open Database"}, "ground_state": {"method": "r²SCAN", "program": "our DFT code", "energy_above_hull_meV_per_atom": 4, "magnetic_order": "none"}, "notes_on_the_results": {"notes": ["The limits are from vacancies of Ba, B and Se; interstitial Ba, B and Se; the antisites Ba on B, Ba on Se, B on Ba, B on Se, Se on Ba and Se on B. Net charges are in brackets, with any spin. The elements' usual charges are no guide here, so each is taken with its electrons paired at growing charges of both signs, up to one that is too great for it, and beyond 4 only as far as its ions' full charges lead. One that involves only Ba keeps its usual charge, though. Unpaired electrons are tried where one of those states has a level for them. A listed state needn't be the defect's stable one anywhere in the gap, and at a high charge may include carriers that the host traps beside it. A defect that rebuilds its bonds in a way that wasn't calculated may cost less, which would make a limit too hopeful. The supercell has 54 atoms, and its images lie 10.5 Å apart. There, at one mean-value k-point, away from Γ, VASP relaxed 133 defect structures with PBEsol, and then, with r²SCAN, each defect's best at each charge that it held. A relaxation stops, often at its first step in the second functional, once it is predicted to gain under 4 meV more in the first or 8 meV in the second, and that gain is counted. One that runs out of steps may have up to 50 meV left. The size correction (after Kumagai and Oba) uses a static permittivity taken as 10.9 to 18.0 by axis. In our DFT code's perturbation theory with r²SCAN a polar vibration is too near zero in frequency to fix the permittivity, and that vibration is taken as real and very soft.", "Aligned by the mean electrostatic potential, HSE06's valence-band top lies 0.33 eV below r²SCAN's, and its conduction-band bottom 0.34 eV above r²SCAN's, whose gap is 2.03 eV with the supercell's settings. HSE06 can make a gap this wide too narrow, and both limits too hopeful. In our tests the limits were up to 0.7 eV too hopeful in main-group oxides and nitrides, and the gaps fell shortest in salts, while those of titanates and a tantalate were about right. The chemical potentials are bounded by the crystal's competing phases, calculated in our DFT code with r²SCAN at 0 K. Any lower form of its own formula is ignored. These energies put the crystal 4 meV per atom above its competing phases of other formulas, which is within the functional's error, so it is taken as level with them, which narrows the chemical potentials' range or fixes them.", "p-type limit: not settled, since the whole cell rearranged around interstitial B (3+) and interstitial Se (4+), which might pin first. The structures that did settle put it at −0.29 eV or more, counted from the valence-band top into the gap. Only with the Fermi level at that value would interstitial Se (2+) cost nothing. This is with chemical potentials, counted from the elements at 0 K, of −4.82 eV for Ba, −0.42 eV for B and −0.11 eV for Se, in equilibrium with solid Ba₂B₄Se₁₃ from the Materials Project, solid BaB₂Se₄ (structure by analogy) and solid Ba₇B₄Se₁₃ from the Materials Project. The limit depends on how stable solid BaB₂Se₄ really is, for which only a predicted structure was used.", "In that growth, with the Fermi level at the valence-band top, the formation energies, in the order in which the donors would pin it, are 0.58 eV for interstitial Se (2+), 0.80 eV for the Se vacancy (2+), 1.67 eV for the B vacancy (3+, spin 1), 1.70 eV for Ba on Se (3+, spin 1/2), 1.15 eV for the B vacancy (2+, spin 1/2), 2.40 eV for the B vacancy (4+, spin 1/2), 1.90 eV for Se on B (3+), 1.55 eV for Ba on Se (2+), 0.78 eV for the Se vacancy (+, spin 1/2), 3.16 eV for Se on Ba (4+), 2.45 eV for Se on Ba (3+, spin 1/2), 1.74 eV for interstitial Ba (2+), 0.90 eV for interstitial Se (+, spin 1/2), 1.85 eV for Se on Ba (2+, spin 1), 1.88 eV for interstitial B (2+, spin 1/2), 3.03 eV for B on Ba (3+), 1.17 eV for Se on B (+), 1.18 eV for the B vacancy (+), 2.62 eV for B on Ba (2+, spin 1/2), 1.52 eV for B on Se (+), 1.87 eV for Se on Ba (+, spin 1/2), 2.03 eV for interstitial B (+), 2.70 eV for interstitial Ba (+, spin 1/2), 2.96 eV for Ba on Se (+, spin 1/2) and 3.19 eV for B on Ba (+). Where a defect costs more at a greater charge, by these energies it never takes that charge with the Fermi level in the gap. For a lower form of interstitial Ba (2+), Ba on B (+), Ba on Se (4+) and a lower form of B on Ba (+) there is only a rough estimate from PBEsol, by which each would pin the Fermi level later. Interstitial Se (2+) has 2 Se at 2.39 to 2.57 Å.", "n-type limit: not settled, since the whole cell rearranged around B on Ba (3−), which might pin first. The structures that did settle put it at 1.13 eV or more, counted from the conduction-band bottom into the gap. With the Fermi level at that value, the Ba vacancy (2−) costs nothing. This is in the same growth.", "In that growth, with the Fermi level at the conduction-band bottom, the formation energies, in the order in which the acceptors would pin it, are −2.25 eV for the Ba vacancy (2−), −1.95 eV for the B vacancy (3−), −1.15 eV for the B vacancy (2−, spin 1/2), −0.84 eV for the Se vacancy (2−), −0.82 eV for Se on Ba (2−), −0.72 eV for Se on B (2−, spin 1/2), −0.32 eV for the B vacancy (−), −0.06 eV for Se on B (−), 0.02 eV for interstitial Se (2−), 0.07 eV for the Ba vacancy (−, spin 1/2), 0.33 eV for interstitial B (−), 1.05 eV for B on Se (3−), 0.39 eV for the Se vacancy (−, spin 1/2), 0.42 eV for Se on Ba (−, spin 1/2), 1.56 eV for B on Se (−) and 3.00 eV for B on Ba (−). For the Se vacancy (4−), interstitial B (3−), a lower form of interstitial Se (2−), interstitial Se (4−), interstitial Se (−), Ba on B (−), Ba on B (3−), Ba on Se (2−), Ba on Se (4−), a lower form of B on Se (3−), B on Se (2−), a lower form of Se on Ba (2−), Se on Ba (4−), Se on B (3−) and Se on B (5−) there is only a rough estimate from PBEsol, by which each would pin the Fermi level later. Around the Ba vacancy (2−), its 12 nearest Se (at first 3.41 to 3.90 Å away) move by up to 0.1 Å outwards and 0.1 Å inwards, and its 4 nearest B (at first 4.07 Å away) move by under 0.05 Å on average.", "The Se vacancy (4+), the Se vacancy (3+), Ba on B (3+), Ba on B (2+), B on Se (3+), B on Se (2+) and Se on B (2+) are left out, since each doesn't hold that charge here, and takes electrons from the valence band or from distant atoms. B on Ba (2−) is left out, since it doesn't hold that charge here, and gives electrons to the conduction band or to distant atoms. Whether a defect holds a charge was tested only in PBEsol or r²SCAN, so a state that is left out might be held with the Fermi level between r²SCAN's band edge and HSE06's. A hole or an electron in a wide orbital that is made of a band's own states is taken to move with that band's edge from r²SCAN to HSE06. The formation energies above include that change, which is 0.33 eV for the B vacancy (3+, spin 1), 0.67 eV for the B vacancy (4+, spin 1/2), 0.67 eV for Se on Ba (4+), 0.33 eV for Se on Ba (3+, spin 1/2) and 0.33 eV for the Ba vacancy (−, spin 1/2)."]}, "run_times": {"this_property": ["Our DFT code, r²SCAN single point, 2 runs (18 atoms): 11 s (24 k-points) and 25 s (96 k-points) on 4 vCPUs (AMD EPYC).", "Our DFT code, HSE06 single point with band energies (18 atoms, 24 k-points, bands at 3 k-points): 4.5 min on 16 vCPUs (AMD EPYC).", "Our DFT code, r²SCAN single point with band energies (18 atoms, 63 k-points, bands at 4 k-points): 19 s on 4 vCPUs (AMD EPYC).", "Our DFT code, r²SCAN DFPT Γ-point phonons, permittivity and Born charges with their ground state (18 atoms, 32 k-points, further k-points of its own for the field's response): 1.8 min on 16 vCPUs (AMD EPYC).", "Our DFT code, r²SCAN DFPT Γ-point phonons with their ground state (18 atoms, 144 k-points): 2.5 min on 16 vCPUs (AMD EPYC).", "pydefect, finite-size charge corrections, 177 runs: 2 to 3 s each on 4 vCPUs, summing to 6.0 min.", "Our DFT code, r²SCAN DFPT permittivity and Born charges with their ground state (18 atoms, 32 k-points, further k-points of its own for the field's response): 66 s on 16 vCPUs (AMD EPYC).", "Our DFT code, RPA@r²SCAN dielectric matrix at one q-point with its ground state (18 atoms, 2 k-points, 1,929 empty bands, 150 eV screening cutoff): 74 s on 16 vCPUs (AMD EPYC).", "Our DFT code, DD-RSH-CAM single point (18 atoms, 24 k-points): 2.3 min on 16 vCPUs (AMD EPYC).", "Our DFT code, DD-RSH-CAM's screened stand-in single point with band energies (18 atoms, 24 k-points, bands at 3 k-points): 4.2 min on 16 vCPUs (AMD EPYC).", "Its runs, timed or not, include those on the perfect crystal, and any on an element, but not those behind its hull of competing phases."]}}